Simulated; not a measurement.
{"series": "NO through sheets with a six-atom hole (one ring) whose 6 rim atoms each carry one H", "what_changes": "the sheet", "about": "These values are gathered from the members' own records, and the series may have further members that aren't given here. A pair of members is compared in the methods that have both. The methods disagree on it if two put it in opposite orders, each by more than any stated margin, and it's otherwise too close to tell if one is within that margin. Signs are counted likewise. A percentage is null where the mean size is within the margin. Agreement between methods doesn't show that they're right.", "quantities": [{"quantity": "the highest saddle on the lowest way through that was found, over the free gas and the empty sheet (negative where it's no barrier to a molecule that comes from the gas), in eV", "methods_and_checks": ["Plane-wave PAW DFT in VASP 6.6.1, on a neutral, free-standing sheet. r²SCAN+rVV10 (in TaS₂ and NbS₂, rev-vdW-DF2) relaxed the minima and paths, which the learned potential PET-MAD-S 1.6 proposed, and the other functionals are single points at its structures. Energies are static, with no zero-point terms. This kind missed four of its five marks against measurements, in r²SCAN+rVV10, one of them only for want of two rates. The barriers out of bilayer silica's cage for Ar, Kr and Xe are 1% under, 11% over and 22% over those that we infer from release temperatures on Ru (Zhong et al., Adv. Funct. Mater. 29, 1806583), so their rise from Ar to Xe is 57% too steep. Ten wells on graphene are 19% deeper in all than values scaled from graphite's, and neon's twice as deep. Three wells' heights are within 4%. Of twelve measured limits on rates through perfect sheets, ten are met, and for two we have no rate. We found no measured barrier for a known vacancy, boundary or hole, so those are unchecked. The search can miss a lower path or minimum. Eight random cases were searched again, harder and from another seed: seven gave the same within 2 meV, and one a top 16% higher. In cells 1.8 times as large, three cases on graphene and h-BN had tops and wells within 7%. The other functionals are at the main one's lattice constant, so part of their spread is strain. In graphene and h-BN, RPBE gains about 0.8 eV for each Å by which the sheet's bonds lengthen in all, which can be most of a low barrier, and rev-vdW-DF2 a third of that. On the chalcogenides that turns the relaxations' noise into up to 0.01 eV, or all of helium's well. "], "members": [{"member": "graphene", "note": "The search met a minimum in which the gas has bonded to the sheet, 0.22 eV over the free gas in r²SCAN+rVV10, which includes any change in the sheet's own form. The barrier to that wasn't calculated. At the bonded minimum the guest has pulled one of the sheet's atoms from its place. 2 of the proposed minima didn't relax in DFT, and could be lower.", "r²SCAN+rVV10": 1.25, "HSE06+D3(BJ)": 1.59, "rev-vdW-DF2": 1.21, "RPBE+D3(0)": 1.19}, {"member": "monolayer h-BN", "note": "The search met a minimum in which the gas has broken, 1.56 eV under the free gas in r²SCAN+rVV10, which includes any change in the sheet's own form. The barrier to that wasn't calculated. At the bonded minimum the guest has pulled one of the sheet's atoms from its place. At the top the sheet's bonds are 0.41 Å longer in all than when it is empty. By a fit across our cases, that alone lowers RPBE+D3(0)'s value by about 0.3 eV, as the sheet isn't at its own lattice constant, so the spread here isn't that of the fully relaxed methods.", "r²SCAN+rVV10": 1.11, "HSE06+D3(BJ)": 1.33, "rev-vdW-DF2": 1.08, "RPBE+D3(0)": 0.94}], "agreement": {"margin": 0.05, "all methods": {"on_each_member's_sign": {"agree": 2, "disagree": 0}, "on_each_pair's_order": {"agree": 1, "disagree": 0}}, "HSE06+D3(BJ) against r²SCAN+rVV10": {"on_each_member's_sign": {"agree": 2, "disagree": 0}, "on_each_pair's_order": {"agree": 1, "disagree": 0}, "mean_difference": 0.28, "mean_absolute_difference_as_percent_of_the_mean_size": 23.7, "mean_absolute_difference_in_changes_between_members_as_percent_of_their_mean_size": 85.7}, "rev-vdW-DF2 against r²SCAN+rVV10": {"on_each_member's_sign": {"agree": 2, "disagree": 0}, "on_each_pair's_order": {"agree": 1, "disagree": 0}, "mean_difference": -0.035, "mean_absolute_difference_as_percent_of_the_mean_size": 3.0, "mean_absolute_difference_in_changes_between_members_as_percent_of_their_mean_size": 7.1}, "RPBE+D3(0) against r²SCAN+rVV10": {"on_each_member's_sign": {"agree": 2, "disagree": 0}, "on_each_pair's_order": {"agree": 1, "disagree": 0}, "mean_difference": -0.115, "mean_absolute_difference_as_percent_of_the_mean_size": 9.7, "mean_absolute_difference_in_changes_between_members_as_percent_of_their_mean_size": 78.6}}}, {"quantity": "the lowest unbonded minimum that was found at the opening before any hump of the way through, from above, over the free gas and the empty sheet (negative where it binds), in eV", "methods_and_checks": ["Plane-wave PAW DFT in VASP 6.6.1, on a neutral, free-standing sheet. r²SCAN+rVV10 (in TaS₂ and NbS₂, rev-vdW-DF2) relaxed the minima and paths, which the learned potential PET-MAD-S 1.6 proposed, and the other functionals are single points at its structures. Energies are static, with no zero-point terms. This kind missed four of its five marks against measurements, in r²SCAN+rVV10, one of them only for want of two rates. The barriers out of bilayer silica's cage for Ar, Kr and Xe are 1% under, 11% over and 22% over those that we infer from release temperatures on Ru (Zhong et al., Adv. Funct. Mater. 29, 1806583), so their rise from Ar to Xe is 57% too steep. Ten wells on graphene are 19% deeper in all than values scaled from graphite's, and neon's twice as deep. Three wells' heights are within 4%. Of twelve measured limits on rates through perfect sheets, ten are met, and for two we have no rate. We found no measured barrier for a known vacancy, boundary or hole, so those are unchecked. The search can miss a lower path or minimum. Eight random cases were searched again, harder and from another seed: seven gave the same within 2 meV, and one a top 16% higher. In cells 1.8 times as large, three cases on graphene and h-BN had tops and wells within 7%. The other functionals are at the main one's lattice constant, so part of their spread is strain. In graphene and h-BN, RPBE gains about 0.8 eV for each Å by which the sheet's bonds lengthen in all, which can be most of a low barrier, and rev-vdW-DF2 a third of that. On the chalcogenides that turns the relaxations' noise into up to 0.01 eV, or all of helium's well. "], "members": [{"member": "graphene", "r²SCAN+rVV10": -0.182, "HSE06+D3(BJ)": -0.082, "rev-vdW-DF2": -0.185, "RPBE+D3(0)": -0.182}, {"member": "monolayer h-BN", "r²SCAN+rVV10": -0.148, "HSE06+D3(BJ)": -0.095, "rev-vdW-DF2": -0.128, "RPBE+D3(0)": -0.13}], "agreement": {"margin": 0.02, "all methods": {"on_each_member's_sign": {"agree": 2, "disagree": 0}, "on_each_pair's_order": {"agree": 0, "disagree": 0, "too_close_to_tell": 1}}, "HSE06+D3(BJ) against r²SCAN+rVV10": {"on_each_member's_sign": {"agree": 2, "disagree": 0}, "on_each_pair's_order": {"agree": 0, "disagree": 0, "too_close_to_tell": 1}, "mean_difference": 0.0765, "mean_absolute_difference_as_percent_of_the_mean_size": 46.4, "mean_absolute_difference_in_changes_between_members_as_percent_of_their_mean_size": 138.2}, "rev-vdW-DF2 against r²SCAN+rVV10": {"on_each_member's_sign": {"agree": 2, "disagree": 0}, "on_each_pair's_order": {"agree": 1, "disagree": 0}, "mean_difference": 0.0085, "mean_absolute_difference_as_percent_of_the_mean_size": 7.0, "mean_absolute_difference_in_changes_between_members_as_percent_of_their_mean_size": 67.6}, "RPBE+D3(0) against r²SCAN+rVV10": {"on_each_member's_sign": {"agree": 2, "disagree": 0}, "on_each_pair's_order": {"agree": 1, "disagree": 0}, "mean_difference": 0.009, "mean_absolute_difference_as_percent_of_the_mean_size": 5.5, "mean_absolute_difference_in_changes_between_members_as_percent_of_their_mean_size": 52.9}}}]}